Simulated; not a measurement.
{"formula": "LaCO", "space_group": "C2/m", "property": "band gap under pressure", "method": {"name": "r²SCAN, from cells of slightly less and more volume with the shape and atoms relaxed, at 0 K", "program": "dft", "known_error": "In our tests of r²SCAN on nine mostly stiff crystals without moments, the gap's dE/d ln V was on average 1.0 eV from the measured one and its dE/dP 7 meV per GPa, though a soft crystal's error per GPa can be many times that."}, "notes": ["The remaining notes are on the crystal's structure and ground state.", "The gap in r²SCAN is typically 20 to 30% too narrow, by our tests."], "caution": "Some of these results are doubtful; see the notes after them.", "values": {"gap_slope_with_pressure_meV_per_GPa": null, "gap_slope_with_log_volume_eV": null, "least_direct_gap_slope_with_log_volume_eV": null, "hydrostatic_bulk_modulus_GPa": 88.7}, "structure": {"cell": {"a": 7.087, "b": 4.003, "c": 7.351, "beta": 95.47}, "sites": [["La", "4i", 0.184, 0, 0.2077], ["C", "4i", 0.4594, 0, 0.5718], ["O", "4i", 0.1524, 0, 0.8794]], "relaxed_in": "r²SCAN", "starting_structure": "a calculated one from the Materials Project"}, "ground_state": {"method": "r²SCAN", "program": "dft", "energy_above_hull_meV_per_atom": 34, "band_gap_eV": 3.39, "magnetic_order": "none"}, "notes_on_the_results": {"notes": ["With 2% less and more volume (steps of 0.02 in ln V), and the shape and atoms relaxed, the pressure changes by +1.88 and −1.67 GPa, which is a bulk modulus of 88.7 GPa. Each 1% of volume changes a by 0.14%, b by 0.35% and c by 0.46%, and the angles too.", "The r²SCAN gap changes by −111 meV when squeezed and by +127 meV when stretched. Those make no single slope. The squeezed side alone gives a dE/d ln V of 5.55 eV and the stretched side 6.36, and neither counts as a result.", "The least direct gap changes by −111 meV when squeezed and by +127 meV when stretched. Those make no single slope. The squeezed side alone gives a dE/d ln V of 5.55 eV and the stretched side 6.36, and neither counts as a result."]}, "run_times": {"this_property": ["r²SCAN relaxation in a fixed cell, 9 runs (6 atoms, 405 k-points): from 6 s (1 step) to 12 s (5 steps) on 16 vCPUs (AMD EPYC), summing to 83 s.", "r²SCAN single point with band energies, 3 runs (6 atoms, 96 k-points): from 7 s (bands at 63 k-points) to 8 s (bands at 74 k-points) on 4 vCPUs (AMD EPYC), summing to 23 s.", "Together these used 24 vCPU-minutes."]}}